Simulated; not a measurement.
{"formula": "SrCrO3", "space_group": "P2_1/m", "property": "band gap", "method": {"name": "HSE06, without phonons or spin–orbit coupling", "program": "dft", "known_error": "In our tests on 44 magnetic insulators of 3d metals, HSE06 missed the measured gap, mostly an edge of absorption, by 0.7 eV on average, and was usually too wide."}, "notes": ["Whether the gap is direct is judged in the zone of the magnetic cell, which is twice as large as the crystal's primitive cell and folds its bands.", "HSE06 can hold up moments and open a false gap in a compound that is really a metal, as many with one d electron or a mixed valence are.", "The remaining notes are on the crystal's structure and ground state.", "r²SCAN+U can choose the wrong magnetic order, or give one to a crystal that really has none.", "With a U, an order of the d orbitals can distort a crystal far more than it really does."], "values": {"band_gap_eV": 1.93, "gap_type": "direct", "least_direct_gap_eV": 1.93, "sizes_of_the_largest_moments_within_atomic_spheres_μB": {"Cr": 1.64}}, "measured": ["Measured on SrCrO3 (tetragonal perovskite, P4/mmm): ordered moment 0.8 μB (for Cr, minority tetragonal phase)."], "structure": {"cell": {"a": 5.43, "b": 13.416, "c": 5.435, "beta": 119.17}, "sites": [["Sr", "2e", 0.0028, 0.25, 0.9825], ["Sr", "4f", 0.3352, 0.0944, 0.6593], ["Cr", "2a", 0, 0, 0], ["Cr", "4f", 0.3335, 0.6553, 0.6802], ["O", "2e", 0.514, 0.25, 0.0087], ["O", "2e", 0.5188, 0.25, 0.4773], ["O", "2e", 0.974, 0.25, 0.4734], ["O", "4f", 0.159, 0.5811, 0.3274], ["O", "4f", 0.1599, 0.5806, 0.8346], ["O", "4f", 0.3402, 0.0817, 0.167]], "relaxed_in": "r²SCAN+U (U = 1 eV on Cr)", "starting_structure": "a calculated one from the Materials Project"}, "ground_state": {"method": "r²SCAN+U", "program": "dft", "energy_above_hull_meV_per_atom": 36, "band_gap_eV": 0.33, "magnetic_order": "antiferromagnetic"}, "notes_on_the_results": {"notes": ["The remaining notes are on the crystal's structure and ground state.", "The crystal's relaxation began in space group P6_3/mmc with 30 atoms in the primitive cell, and didn't keep that symmetry."]}, "run_times": {"this_property": ["HSE06 single point with band energies (60 atoms, 12 k-points, bands at 4 k-points, spin-polarised): 2.7 min on 32 vCPUs (Intel Xeon)."]}}